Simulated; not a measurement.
{"formula": "Zn3BeO4", "space_group": "Pmn2_1", "property": "surface energy and band edges", "of": {"face": "(1 0 0)", "terminations": ["O, with 2 Zn at 0.17 Å beneath it as cut", "ZnBeO2, with O at 1.37 Å beneath it as cut"]}, "method": {"name": "r²SCAN on a slab, with HSE06 for the band edges that are marked so", "program": "dft", "known_error": "In our tests on ten faces, ionisation energies were on average 0.4 eV off in HSE06 and 0.8 in r²SCAN, and up to 1.1 and 1.7 too low (MgO), and seven faces' affinities 0.3 and 0.4 eV off on average, and up to 0.9 and 1.2; the surface energy is untested."}, "notes": ["The cut breaks 11.2 Zn–O (1.95 to 1.99 Å) and 3.7 Be–O (1.67 Å) bonds per nm², for the two new faces together.", "The slab's two sides differ, so its energy and stress are their means, and any pair of numbers is in the order of the terminations.", "The slab is bare and stoichiometric. A learned potential (PET-OMat) chose its cut and starting positions, from which r²SCAN relaxed it, with its middle held. A reconstruction may have been missed.", "The remaining notes are on the crystal's structure and ground state.", "The gap of an oxide of Zn, Cd, In or tetravalent Sn in r²SCAN is often half the real one."], "caution": "The crystal's structure or ground state is in some doubt; see the notes after the results.", "values": {"mean_surface_energy_J_per_m2": 1.2, "ionisation_energy_eV": [6.14, 6.69], "electron_affinity_eV": [3.93, 4.48], "ionisation_energy_hse06_eV": [6.9, 7.53], "electron_affinity_hse06_eV": [3.41, 4.04], "mean_tensile_surface_stress_averaged_over_directions_N_per_m": -0.5, "outer_atoms_move_out_from_slab_middle_A": [{"O": -0.03}, {"Zn": -0.2, "Be": -0.32, "O": -0.01}]}, "structure": {"cell": {"a": 6.163, "b": 5.35, "c": 5.011}, "sites": [["Zn", "2a", 0, 0.1536, 0], ["Zn", "4b", 0.2476, 0.3283, 0.4979], ["Be", "2a", 0, 0.8273, 0.4966], ["O", "2a", 0, 0.1199, 0.6066], ["O", "2a", 0, 0.8229, 0.1689], ["O", "4b", 0.2231, 0.6817, 0.6047]], "relaxed_in": "r²SCAN", "starting_structure": "a calculated one from the Alexandria database", "slab": {"atoms": 48, "thickness_A": 18.5, "surface_cell": {"a": 5.01, "b": 5.35, "gamma": 90.0}}}, "ground_state": {"method": "r²SCAN", "program": "dft", "energy_above_hull_meV_per_atom": 23, "magnetic_order": "none"}, "notes_on_the_results": {"notes": ["The remaining notes are on the crystal's structure and ground state.", "Learned potentials relaxed some other structures of this formula and put them higher, and DFT didn't calculate them, so one may still be lower."]}, "run_times": {"this_property": ["The learned potential PET-OMat, first guess at the structure, which DFT may not use (16 atoms): 11 s on 4 vCPUs (Intel Xeon).", "The learned potential PET-OMat, screening and relaxations of candidate slabs, 4 runs (at most 128 atoms): from 60 s (1 face) to 5.9 min (13 faces) on 16 vCPUs, summing to 9.8 min.", "r²SCAN relaxation in a fixed cell, 8 runs (cell with vacuum): from 14 s (32 atoms, 12 k-points, 4 steps) to 46 s (80 atoms, 8 k-points, 4 steps) on 16 vCPUs (AMD EPYC), summing to 3.2 min.", "r²SCAN single point, 11 runs: from 11 s (16 atoms, 72 k-points) to 46 s (48 atoms, 16 k-points, cell with vacuum) on 4 vCPUs (AMD EPYC), summing to 4.9 min.", "r²SCAN single point, 5 runs (cell with vacuum): from 18 s (32 atoms, 16 k-points) to 39 s (80 atoms, 12 k-points) on 16 vCPUs (AMD EPYC), summing to 2.0 min.", "r²SCAN single point with band energies, 4 runs (cell with vacuum): from 30 s (48 atoms, 16 k-points, bands at 22 k-points) to 87 s (80 atoms, 12 k-points, bands at 22 k-points) on 16 vCPUs (AMD EPYC), summing to 3.2 min.", "r²SCAN single point with band energies, 2 runs (16 atoms, bands at 1 k-point): 10 s (54 k-points) and 11 s (64 k-points) on 4 vCPUs (AMD EPYC).", "HSE06 single point (16 atoms, 64 k-points): 20 s on 16 vCPUs (AMD EPYC).", "HSE06 single point, 4 runs (cell with vacuum): from 1.8 min (32 atoms, 6 k-points) to 6.7 min (48 atoms, 6 k-points) on 16 vCPUs (AMD EPYC), summing to 14 min.", "Together these used 9.0 vCPU-hours.", "These runs were for 4 cuts of its faces together."]}}